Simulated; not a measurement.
{"formula": "Zr6NiGa2", "space_group": "P-62m", "property": "phonon spectrum", "method": {"name": "harmonic phonons by finite displacements in r²SCAN", "program": "Our DFT code for the forces and phonopy 4.13 for the interpolation, with our own scripts for the force constants and sums", "known_error": "In our tests of r²SCAN, 11 of 136 crystals with a measured structure had an imaginary mode, and in 7 crystals whose lowest mode was at 20i to 73i cm⁻¹, VASP's lay within 9 cm⁻¹ of it."}, "notes": ["The force constants are from frozen waves at 6 distinct wavevectors, on a superlattice that is at least 13 Å across.", "The electrons are smeared by 0.15 eV, which weakens any anomaly that comes from the Fermi surface.", "The zone's boundary is listed only where a wave doubles the cell.", "The k-points can move a metal's low modes far: in our tests a denser mesh raised one by half in one metal, and made a large imaginary one real in another.", "The spectrum is that of this magnetic state, and weak moments that the real metal lacks could hide an instability.", "The dispersion's lines are in the reciprocal axes of the conventional cell, and run from Γ up to the wave that doubles the primitive cell. A point with * is interpolated, which is least sure for the lowest branches, and can make a real mode imaginary.", "A negative frequency is an imaginary one."], "caution": "Some of these results are doubtful; see the notes after them.", "structure": {"cell": {"a": 7.816, "c": 3.393}, "sites": [["Zr", "3f", 0.4053, 0, 0], ["Zr", "3g", 0.7477, 0, 0.5], ["Ni", "1a", 0, 0, 0], ["Ga", "2d", "1/3", "2/3", 0.5]], "relaxed_in": "r²SCAN", "starting_structure": "a calculated one from the Materials Project"}, "values": {"has_imaginary_modes": true, "most_imaginary_frequency_cm-1": -35, "most_imaginary_at": "A", "highest_frequency_cm-1": 229, "optical_frequencies_at_gamma_cm-1": [108, 108, 110, 115, 115, 119, 119, 122, 126, 134, 141, 141, 167, 168, 177, 177, 186, 186, 192, 198, 198, 211, 219, 219], "frequencies_at_zone_boundary_cm-1": {"A": [-35, -35, 21, 85, 86, 98, 98, 113, 122, 122, 140, 140, 140, 140, 157, 166, 167, 167, 170, 174, 174, 181, 181, 183, 183, 194, 229], "L": [32, 48, 59, 72, 79, 84, 113, 116, 118, 125, 130, 139, 147, 150, 154, 160, 162, 170, 177, 179, 181, 181, 181, 184, 187, 193, 226], "M": [63, 68, 71, 72, 106, 107, 113, 114, 120, 120, 122, 128, 144, 145, 145, 155, 160, 167, 176, 177, 185, 188, 198, 207, 213, 216, 222]}, "dispersion_cm-1": {"(ζ, 0, 0)": {"ζ = 0": [0, 0, 0, 108, 108, 110, 115, 115, 119, 119, 122, 126, 134, 141, 141, 167, 168, 177, 177, 186, 186, 192, 198, 198, 211, 219, 219], "ζ = 1/4*": [35, 37, 64, 95, 96, 107, 113, 114, 115, 122, 124, 131, 143, 143, 148, 155, 165, 173, 176, 183, 186, 190, 197, 200, 212, 219, 221], "ζ = 1/2": [63, 68, 71, 72, 106, 107, 113, 114, 120, 120, 122, 128, 144, 145, 145, 155, 160, 167, 176, 177, 185, 188, 198, 207, 213, 216, 222]}, "(ζ, ζ, 0)": {"ζ = 0": [0, 0, 0, 108, 108, 110, 115, 115, 119, 119, 122, 126, 134, 141, 141, 167, 168, 177, 177, 186, 186, 192, 198, 198, 211, 219, 219], "ζ = 1/3*": [78, 79, 79, 80, 80, 81, 120, 120, 127, 127, 130, 130, 133, 144, 149, 157, 157, 161, 170, 170, 190, 190, 201, 210, 210, 213, 223], "ζ = 1/2": [63, 68, 71, 72, 106, 107, 113, 114, 120, 120, 122, 128, 144, 145, 145, 155, 160, 167, 176, 177, 185, 188, 198, 207, 213, 216, 222]}, "(0, 0, ζ)": {"ζ = 0": [0, 0, 0, 108, 108, 110, 115, 115, 119, 119, 122, 126, 134, 141, 141, 167, 168, 177, 177, 186, 186, 192, 198, 198, 211, 219, 219], "ζ = 1/4": [68, 68, 79, 88, 108, 108, 108, 117, 117, 126, 126, 135, 139, 139, 143, 165, 171, 171, 182, 184, 188, 188, 197, 197, 206, 206, 223], "ζ = 1/2": [-35, -35, 21, 85, 86, 98, 98, 113, 122, 122, 140, 140, 140, 140, 157, 166, 167, 167, 170, 174, 174, 181, 181, 183, 183, 194, 229]}}, "density_of_states": {"bin_width_cm-1": 20, "percent_of_modes": [0, 1, 4, 5, 7, 13, 14, 14, 15, 17, 7, 3], "percent_imaginary": 0.1}, "mean_frequency_cm-1": null, "zero_point_energy_meV_per_atom": null, "vibrational_entropy_J_per_K_mol_atoms": null, "isochoric_heat_capacity_J_per_K_mol_atoms": null}, "ground_state": {"method": "r²SCAN", "program": "our DFT code", "energy_above_hull_meV_per_atom": 10, "magnetic_order": "ferromagnetic", "kind_of_order_is_decided_in_this_method": false}, "notes_on_the_results": {"notes": ["Those differ slightly, which adds to the error of any difference between the runs, and can by itself fail a check.", "The imaginary modes weren't calculated again with more k-points, although too few can make one where the bands are steep.", "There are imaginary modes at 1 of the 6 wavevectors that were calculated. The lowest calculated mode is 35i cm⁻¹ at A. It has 92% of its kinetic energy on Zr, and moves the atoms mostly along c. Zr moves furthest. So in r²SCAN the crystal would distort at 0 K, but that functional can invent such a mode in a magnetic metal. In our test it gave a stable ferromagnet (hcp Co) a mode of about 250i cm⁻¹ in two codes, where PBEsol has a real one at 266 cm⁻¹.", "The sums over the modes don't count as values, since they need every mode to be real. With every imaginary mode, which is 0.1% of all, taken as a real one of the same size, the sums over the zone give a mean frequency of 144 cm⁻¹, a zero-point energy of 26.7 meV per atom, and at 298 K an entropy of 36.4 and a heat capacity of 23.9 J/(K·mol of atoms).", "The forces are those of its calculated ferromagnetic order at 0 K.", "The remaining notes are on the crystal's structure and ground state.", "The magnetic order is undecided, since the lowest states are too close to rank with confidence. DFT often gives a metal weak moments that the real one lacks, so this one's may not be real."]}, "run_times": {"this_property": ["Our DFT code, r²SCAN single point, 29 runs (spin-polarised): from 55 s (9 atoms, 768 k-points) to 14 min (18 atoms, 384 k-points) on 16 vCPUs (AMD EPYC), summing to 4.1 h.", "Our DFT code, r²SCAN single point, 11 runs (36 atoms, 192 k-points, spin-polarised): 1.8 to 2.1 h each on 16 vCPUs (AMD EPYC), summing to 22 h.", "phonopy, phonon spectrum and thermal properties from given force constants (9 atoms): 2 s on 4 vCPUs (AMD EPYC).", "phonopy, phonon density of states from given force constants (9 atoms): 2 s on 4 vCPUs (AMD EPYC).", "phonopy, phonon dispersion from given force constants (9 atoms): 1 s on 4 vCPUs (AMD EPYC).", "Together these used 412 vCPU-hours."]}}